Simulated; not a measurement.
{"formula": "Tb3Fe5O12", "space_group": "Ia-3d", "property": "relaxed structure and ground state", "method": {"name": "LAK", "program": "VASP 6.6.1", "in_general": "The crystal is relaxed with density functional theory in VASP, a plane-wave PAW code, using LAK, a meta-GGA functional, with spin. DFT starts from a learned potential's guess (PET-MAD or PET-OMat) where that lies near the starting structure, and from the starting structure too where the guess goes far. A few collinear magnetic orders are tried wherever a moment survives, and the relaxation keeps the starting symmetry unless such an order lowers it. All this is at 0 K, for perfectly ordered crystals, without zero-point energy, spin–orbit coupling, a Hubbard U or long-range dispersion forces. VASP gives the energies, forces and stresses, and our own optimiser moves the atoms and the cell, with the stress corrected for the finite cutoff.", "caveats": ["Holding 4f in the core can leave false steps in formation energy against La and Lu, which keep it in the valence. We haven't measured them in LAK. A frozen 4f shell overstates the lanthanides' contraction. In our r²SCAN tests against measured cells, insulators' volumes were typically 2% too large with Pr or Nd and 1 to 2% too small with Dy to Tm, against 0.5% too large with Y, La or Lu.", "Tb's filled 4f level can really lie above the anions' bands, and narrow the gap greatly. Tb₂O₃'s measured optical gap is 3.8 eV (quoted by Gillen et al., arXiv:1208.0503), while in our test HSE06 gave 5.1 with that shell frozen.", "Our PAW files hold the 4f electrons of Tb in the core, as those of a trivalent ion, so its 4f moments and levels are left out unless a method treats that shell by name."]}, "notes": ["Tb is calculated as trivalent, with its 4f electrons held in the core, so their moment and levels are left out.", "Holding 4f in the core can leave false steps in formation energy against La and Lu, which keep it in the valence. We haven't measured them in LAK. A frozen 4f shell overstates the lanthanides' contraction. In our r²SCAN tests against measured cells, insulators' volumes were typically 2% too large with Pr or Nd and 1 to 2% too small with Dy to Tm, against 0.5% too large with Y, La or Lu. Tb's filled 4f level can really lie above the anions' bands, and narrow the gap greatly. Tb₂O₃'s measured optical gap is 3.8 eV (quoted by Gillen et al., arXiv:1208.0503), while in our test HSE06 gave 5.1 with that shell frozen."], "values": {"volume_Å3_per_atom": 12.2, "density_g_per_cm3": 6.45, "formation_energy_eV_per_atom": -2.655, "band_gap_eV": 1.93, "least_direct_gap_eV": 2.06, "magnetic_order_without_4f_moments": "ferrimagnetic", "net_spin_moment_without_4f_moments_μB_per_formula_unit": 5.0, "largest_atomic_spin_moment_without_4f_moments_μB": 3.94}, "structure": {"cell": {"a": 12.498}, "sites": [["Tb", "24c", 0.125, 0, 0.25], ["Fe", "16a", 0, 0, 0], ["Fe", "24d", 0.375, 0, 0.25], ["O", "96h", 0.0273, 0.0557, 0.6504]], "relaxed_in": "LAK", "starting_structure": "a measured one from the Crystallography Open Database", "before_relaxation": {"space_group": "Ia-3d", "cell": {"a": 12.435}, "sites": [["Tb", "24c", 0.125, 0, 0.25], ["Fe", "16a", 0, 0, 0], ["Fe", "24d", 0.375, 0, 0.25], ["O", "96h", 0.0271, 0.0562, 0.6495]]}}, "measured": ["Measured at an unlisted temperature: a = 12.435 Å (Izvestiya Akademii Nauk SSSR, Neorganicheskie Materialy 9, 809, 1973; COD 1525935). The relaxed volume is 1.5% larger. In the measured cell, the relaxed fractional coordinates put every atom within 0.02 Å of its measured place."], "notes_on_the_results": {"notes": ["Relaxed Tb₃Fe₅O₁₂: space group Ia-3d, 80 atoms in the primitive cell, 12.20 Å³ per atom, 6.45 g/cm³", "Neighbours: Tb has 8 O (4 at 2.38 and 4 at 2.47 Å). Fe1 has 6 O at 2.03 Å [FeO₆ octahedron, angles 84 to 96°]. Fe2 has 4 O at 1.88 Å [FeO₄ tetrahedron, angles 99 to 115°]. O has 2 Fe at 1.88 and 2.03 Å (127° apart) and 2 Tb at 2.38 and 2.47 Å. The shortest Tb–Fe distance is 3.12 Å, Fe–Fe 3.49 Å and Tb–Tb 3.83 Å.", "Formation energy: −2.655 eV per atom, from hcp Tb (space group P6_3/mmc, with weak ferromagnetic 5d moments in LAK), ferromagnetic bcc Fe (space group Im-3m) and O₂ molecules.", "Magnetism: undecided, since a doubled cell would be over our limit of 80 atoms, and so no order that alternates from cell to cell was tried. The results here are for the lowest order that was found without doubling the cell, which is ferrimagnetic, with a net moment of 5.00 μB per formula unit (μ₀M = 0.239 T). Spins are opposed in all of the Fe1–Fe2 pairs at 3.49 Å and in none of the Fe2–Fe2 pairs at 3.83 Å. The moments within atomic spheres, whose radii are about 0.4 of each atom's shortest bond and so grow with it, are Fe1 −3.94, Fe2 3.67, O 0.08 μB. Tb's 4f moment is left out, since its 4f electrons are held in the core.", "This is the lowest state found from four collinear starts. On the structure relaxed from parallel spins, rougher runs with fewer k-points give the states these energies in meV per Fe, by the share of Fe1–Fe2 pairs that are opposed: this order (all at 3.51 Å), −217; half at 3.51 Å, −120; parallel, 0; no moments, +2273. With each relaxed and with the full k-points, this state lies 227 meV per Fe below parallel spins. In the list, the state at +2273 is a metal.", "Band gap (LAK): 1.93 eV, from the top of the valence bands at Γ in the majority spin to the bottom of the conduction bands at Γ in the other. The least direct gap within one spin is 2.06 eV, at Γ."]}, "run_times": {"this_calculation": ["The learned potential PET-OMat, first guess at the structure, which DFT may not use (80 atoms): 15 s on 4 vCPUs (AMD EPYC).", "VASP, LAK single point, 7 runs (80 atoms, spin-polarised): from 25 min (2×2×2 k-mesh, light settings) to 70 min (3×3×3 k-mesh) on 16 vCPUs (AMD EPYC), summing to 4.8 h.", "VASP, LAK single point (80 atoms, 2×2×2 k-mesh, light settings): 48 min on 4 vCPUs (Intel Xeon).", "The learned potential PET-OMat, finite-difference Hessian to precondition DFT's relaxation, 2 runs (80 atoms): 12 to 13 s each on 4 vCPUs.", "VASP, LAK relaxation, 2 runs (80 atoms, 2×2×2 k-mesh, spin-polarised): 2.4 h (5 steps) and 3.0 h (4 steps) on 16 vCPUs.", "VASP, LAK single point with band energies (80 atoms, 3×3×3 k-mesh, bands at 10 k-points, spin-polarised): 2.3 h on 16 vCPUs (AMD EPYC).", "Together these used 204 vCPU-hours."]}}